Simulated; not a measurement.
{"formula": "LaH3", "space_group": "Fm-3m", "property": "spin–orbit splittings at the band edges", "method": {"name": "r²SCAN with spin–orbit coupling", "program": "dft", "known_error": "In our tests on 11 semiconductors with no atom heavier than tellurium, r²SCAN's split-off energies were typically 5% under the measured ones (in Carrier and Wei, arXiv:cond-mat/0403409), while its gaps are usually too narrow, and its spin splittings have had only one test against measurement (Sakano et al., arXiv:1205.3005)."}, "notes": ["The bands, and so the gap, were made self-consistent with spin–orbit coupling, with no atom moved.", "The crystal has an inversion, which with time reversal keeps every level twofold, so no band's spins are split."], "caution": "Some of these results are doubtful; see the notes after them.", "structure": {"cell": {"a": 5.572}, "sites": [["La", "4a", 0, 0, 0], ["H", "4b", 0.5, 0.5, 0.5], ["H", "8c", 0.25, 0.25, 0.25]], "relaxed_in": "r²SCAN", "starting_structure": "a calculated one from the Materials Project"}, "values": {"r²SCAN_gap_without_the_coupling_eV": 0.15, "r²SCAN_gap_with_the_coupling_eV": 0.09, "valence_top_at": "Γ", "conduction_bottom_at": "L", "valence_spin_splitting_meV": 0, "valence_spin_splitting_coefficient_α_eV_Å": 0, "conduction_spin_splitting_meV": 0, "conduction_spin_splitting_coefficient_α_eV_Å": 0}, "measured": ["Measured: optical gap 1.87 eV."], "ground_state": {"method": "r²SCAN", "program": "dft", "energy_above_hull_meV_per_atom": 0, "magnetic_order": "none"}, "notes_on_the_results": {"notes": ["In so narrow a gap the coupling may have inverted the bands, which this calculation doesn't check.", "Without the coupling, neither edge is a threefold level that lies clear of the other bands, so no split-off energy is given.", "The remaining notes are on the crystal's structure and ground state.", "In r²SCAN, a gap as narrow as this crystal's is often half the real one, or less."]}, "run_times": {"this_property": ["r²SCAN+SOC single point with band energies (4 atoms, 7×7×7 k-mesh, with a search for the band edges over many further k-points): 5 s on 4 vCPUs (AMD EPYC)."]}}